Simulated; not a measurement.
{"formula": "Na2NdDyS4", "space_group": "P2/m", "property": "relaxed structure and formation energy", "method": {"name": "r²SCAN", "program": "our DFT code", "known_error": "On compounds of trivalent lanthanides with 4f in the core in our tests, it missed measured volumes by 1.5% and five formation enthalpies by 0.1 eV per atom on average. Its competing phases and elements may have used any of our builds. Put on one zero, their energies agreed within 0.13 meV per atom in nine of ten, but about one magnetic run in fifty ended in another state."}, "notes": ["A learned potential took the relaxation's first steps, and DFT finished it. No distortion of lower symmetry was looked for, except any that an order of spins or orbitals brings, so the crystal may be unstable against one.", "The hull is built from a list of measured and predicted phases of these elements, in the same method. Most of those were relaxed by a learned potential and then loosely by DFT, which in a few left the potential's cell as it was.", "A label such as Na1 counts that element's sites, in the structure's order.", "The formation energy is relative to bcc Na, double hcp Nd, hcp Dy (taken without spin, though weak 5d moments would lower that metal by about 20 meV per atom in r²SCAN with 4f frozen) and orthorhombic S₈.", "Our list of phases has no other structure of this formula, so none was compared.", "Nd and Dy are calculated as trivalent, with their 4f electrons held in the core, so those moments and levels are left out. Their PAW files are pslibrary's, regenerated with an added f projector that was set by agreement with VASP.", "Holding 4f in the core leaves false steps in formation energy from one lanthanide to the next. The energy above the hull mostly cancels these steps. A frozen 4f shell overstates the lanthanides' contraction. In our r²SCAN tests against measured cells, insulators' volumes were typically 2% too large with Pr or Nd and 1 to 2% too small with Dy to Tm, against 0.5% too large with Y, La or Lu.", "The gap in r²SCAN is usually too narrow, but the 4f levels that are left out, above all Pr's and Tb's, can really lie inside a wide gap, and make the real one narrower still."], "structure": {"cell": {"a": 7.013, "b": 4.046, "c": 7.034, "beta": 109.41}, "sites": [["Na", "1a", 0, 0, 0], ["Na", "1e", 0.5, 0.5, 0], ["Nd", "1f", 0, 0.5, 0.5], ["Dy", "1g", 0.5, 0, 0.5], ["S", "2m", 0.2528, 0, 0.7336], ["S", "2n", 0.2645, 0.5, 0.2703]], "relaxed_in": "r²SCAN", "before_relaxation": {"source": "a calculated one from the Alexandria database", "space_group": "P2/m", "cell": {"a": 7.034, "b": 4.059, "c": 7.088, "beta": 109.3}, "sites": [["Na", "1a", 0, 0, 0], ["Na", "1e", 0.5, 0.5, 0], ["Nd", "1f", 0, 0.5, 0.5], ["Dy", "1g", 0.5, 0, 0.5], ["S", "2m", 0.2516, 0, 0.7316], ["S", "2n", 0.2647, 0.5, 0.272]]}}, "values": {"formation_energy_eV_per_atom": -2.109, "energy_above_hull_meV_per_atom": 6, "band_gap_eV": 2.56, "gap_is_direct": false, "least_direct_gap_eV": 2.57, "density_g_per_cm3": 4.24, "volume_Å3_per_atom": 23.53, "magnetic_order_without_4f_moments": "none", "dimensions_of_bonding": 3, "is_polar": false, "nearest_neighbours_Å": {"Dy–S": 2.76, "Nd–S": 2.83, "Na–S": 2.9}, "neighbours": {"Na1": "6 S (4 at 2.97 and 2 at 2.98 Å) [NaS₆ octahedron, angles 86 to 94°]", "Na2": "6 S (2 at 2.90 and 4 at 2.91 Å) [NaS₆ octahedron, angles 86 to 94°]", "Nd": "6 S (4 at 2.83 and 2 at 2.84 Å) [NdS₆ octahedron, angles 86 to 94°]", "Dy": "6 S (2 at 2.76 and 4 at 2.77 Å) [DyS₆ octahedron, angles 86 to 94°]", "S1": "1 Dy at 2.76 Å, 2 Nd at 2.83 Å and 3 Na (2 at 2.91 and 1 at 2.98 Å)", "S2": "2 Dy at 2.77 Å, 1 Nd at 2.84 Å and 3 Na (1 at 2.90 and 2 at 2.97 Å)"}, "lowest_mixture_of_other_formulas": [{"formula": "NaDyS2", "space_group": "R-3m", "share_of_atoms": 0.5, "formation_energy_eV_per_atom": -2.148, "structure_is_from": "the Materials Project"}, {"formula": "NaNdS2", "space_group": "R-3m", "share_of_atoms": 0.5, "formation_energy_eV_per_atom": -2.081, "structure_is_from": "the Materials Project"}], "energy_above_that_mixture_meV_per_atom": 6}, "notes_on_the_results": {"notes": ["Through its 6 S, Na1 shares edges with 6 Na, 4 Nd and 2 Dy, and corners with 6 Dy. Through its 6 S, Na2 shares edges with 6 Na, 2 Nd and 4 Dy, and corners with 6 Nd. Through its 6 S, Nd shares edges with 6 Na, 2 Nd and 4 Dy, and corners with 6 Na. Through its 6 S, Dy shares edges with 6 Na, 4 Nd and 2 Dy, and corners with 6 Na.", "No moments survive from a start with parallel spins.", "The band gap is indirect, from Γ to the zone-boundary point k = (0.5, 0.5, −0.5). The least direct gap lies at Γ. Here k is in the reciprocal axes of the conventional cell."]}, "run_times": {"relaxation_and_ground_state": ["The learned potential PET-OMat, first guess at the structure, which DFT may not use (8 atoms): 10 s on 4 vCPUs (AMD EPYC).", "Our DFT code, r²SCAN single point, 2 runs (8 atoms): 18 s (54 k-points, spin-polarised) and 19 s (224 k-points) on 4 vCPUs (Intel Xeon).", "Our DFT code, r²SCAN relaxation (8 atoms, 54 k-points, 6 steps): 13 s on 4 vCPUs (Intel Xeon).", "Our DFT code, r²SCAN single point with band energies, 2 runs (8 atoms, 54 k-points): 11 s (bands at 10 k-points) and 20 s (bands at 114 k-points) on 4 vCPUs (Intel Xeon).", "Together these used 6.1 vCPU-minutes."]}}